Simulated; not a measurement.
{"formula": "ZnMn2O4", "space_group": "I4_1/amd", "property": "relaxed structure and ground state", "method": {"name": "r²SCAN+U (U = 1.7 eV on Mn)", "program": "dft", "in_general": "The crystal is relaxed with density functional theory in a plane-wave PAW code, using r²SCAN+U, with spin. That is r²SCAN, a meta-GGA functional, with Dudarev's U of 1.4 eV on Ti, 1 eV on V, 1 eV on Cr, 1.7 eV on Mn, 2.5 eV on Fe, 2.3 eV on Co, 2.4 eV on Ni, 2.7 eV on Mo and 3 eV on W. DFT starts from a learned potential's guess (PET-MAD or PET-OMat) where that lies near the starting structure, and from the starting structure too where the guess goes far. A few collinear magnetic orders are tried wherever a moment survives, and the relaxation keeps the starting symmetry unless such an order, or an order of the orbitals, lowers it. All this is at 0 K, for perfectly ordered crystals, without zero-point energy, spin–orbit coupling or long-range dispersion forces. Each U acts on the metal's d orbitals, made orthogonal to its neighbours' orbitals. Shinagawa et al. fitted the values to oxides' enthalpies and cathodes' voltages (2026, arXiv:2611.35542), and we refitted V's and Fe's to measured enthalpies, since theirs act on other orbitals and are too strong on these. With a U the d electrons can settle in several states, so the DFT code searches for the lowest within the cell. Where its orbitals have less symmetry than the crystal, the atoms are free to follow. Bonding puts some charge into orbitals that are formally empty, most often under 0.4 of an electron for each orbital and spin, but up to about 0.75 in those that point at the anions around trivalent or tetravalent Mn or Ni. So a d shell's printed occupations add up to more than its ion's count, by about 0.3 for a divalent ion in an oxide, 1 for a trivalent one, 2 for a tetravalent one, and 2 to 4.5 where it is formally empty.", "caveats": ["The reference energies of O₂, F₂, Cl₂ and each metal with a U, and most values of U, were fitted to measured formation enthalpies, which may have included this crystal's."]}, "caution": "Some of these results are doubtful; see the notes after them.", "values": {"volume_Å3_per_atom": 10.83, "density_g_per_cm3": 5.24, "formation_energy_eV_per_atom": -1.97, "band_gap_eV": 1.48, "least_direct_gap_eV": 1.56, "magnetic_order": "antiferromagnetic", "net_spin_moment_μB_per_formula_unit": 0.0, "largest_atomic_spin_moment_μB": 3.33}, "structure": {"origin_choice": 2, "cell": {"a": 5.721, "c": 9.265}, "sites": [["Zn", "4a", 0, 0.75, 0.125], ["Mn", "8d", 0, 0, 0.5], ["O", "16h", 0, 0.0237, 0.2546]], "relaxed_in": "r²SCAN+U (U = 1.7 eV on Mn)", "starting_structure": "a measured one from the Crystallography Open Database", "before_relaxation": {"space_group": "I4_1/amd", "origin_choice": 2, "cell": {"a": 5.722, "c": 9.236}, "sites": [["Zn", "4a", 0, 0.75, 0.125], ["Mn", "8d", 0, 0, 0.5], ["O", "16h", 0, 0.023, 0.261]]}}, "measured": ["Measured at an unlisted temperature: a = 5.722 Å and c = 9.236 Å (Annales de Chimie, page 301, 1972; COD 9012842). The relaxed volume is 0.3% larger. In the measured cell, the relaxed fractional coordinates put every atom within 0.06 Å of its measured place."], "notes_on_the_results": {"notes": ["Relaxed ZnMn₂O₄: space group I4_1/amd, 14 atoms in the primitive cell, 10.83 Å³ per atom, 5.24 g/cm³", "Neighbours: Zn has 4 O at 1.97 Å [ZnO₄ tetrahedron, angles 105 to 112°]. Mn has 6 O (4 at 1.93 and 2 at 2.28 Å) [MnO₆ octahedron, uneven bonds, angles 84 to 96°]. O has 3 Mn (2 at 1.93 and 1 at 2.28 Å) and 1 Zn at 1.97 Å. The shortest Mn–Mn distance is 2.86 Å, Zn–Mn 3.40 Å and Zn–Zn 3.68 Å.", "Formation energy: −1.970 eV per atom, from hcp Zn (space group P6_3/mmc), Mn's fitted energy and O₂'s fitted energy.", "Magnetism: antiferromagnetic, with no net moment. Spins are opposed in all of the Mn–Mn pairs at 2.86 Å and in half at 3.08 Å. The spins form alternating (110) layers, 2.0 Å apart. The moments within atomic spheres, whose radii are about 0.4 of each atom's shortest bond and so grow with it, are Mn ±3.33, O ±0.05 μB.", "This is the lowest state found from eight collinear starts. On the structure relaxed from parallel spins, rougher runs with fewer k-points give the states these energies in meV per Mn, by the share of Mn–Mn pairs that are opposed: this order (all at 2.86 Å, half at 3.08 Å and all at 5.45 Å), −43; all at 2.86 Å, half at 3.08 Å and none at 5.45 Å, −40; half at 2.86 Å, 3/4 at 3.08 Å and half at 5.45 Å, −27; half at 2.86 Å, half at 3.08 Å and half at 5.45 Å, −23; parallel, 0. With each relaxed and with the full k-points, this state lies 44 meV per Mn below parallel spins. The list leaves out further states, from −22 up.", "This order strains the crystal by up to 0.4%, which is averaged out in the structure above.", "Occupations of the d shells' natural orbitals, out of 1 for each spin, with U = 1.7 eV on Mn: Mn, majority 1.00 × 2, 0.99, 0.98, 0.46 and minority 0.26, 0.14, 0.09, 0.07 × 2.", "These electrons may settle in several states, and this is the lowest that a search found in this cell.", "Band gap (r²SCAN+U): 1.48 eV, indirect, from a point near k = (0.29, 0.29, 0.4) to a point near k = (0.48, 0.48, 0.55). The least direct gap is 1.56 eV, at a point near k = (0.47, 0.47, 0.5). Here k is in the reciprocal axes of the conventional cell."]}, "run_times": {"this_calculation": ["r²SCAN+U single point, 14 runs (spin-polarised): from 8 s (14 atoms, 4×4×4 k-mesh, light settings) to 26 s (28 atoms, 32 k-points, light settings) on 4 vCPUs, summing to 3.5 min.", "r²SCAN+U single point (14 atoms, 245 k-points, spin-polarised): 17 s on 16 vCPUs (AMD EPYC).", "r²SCAN+U search for the lowest filling of the orbitals, 2 runs (14 atoms, 16 k-points, spin-polarised, light settings): 10 to 27 s each on 4 vCPUs (Intel Xeon).", "r²SCAN+U relaxation (14 atoms, 75 k-points, spin-polarised, 6 steps): 25 s on 4 vCPUs (Intel Xeon).", "r²SCAN+U relaxation (14 atoms, 75 k-points, spin-polarised, 5 steps): 15 s on 16 vCPUs (Intel Xeon).", "r²SCAN+U single point with band energies, 3 runs (14 atoms, 245 k-points, spin-polarised): from 8 s (bands at 55 k-points) to 12 s (bands at 137 k-points) on 16 vCPUs (AMD EPYC), summing to 30 s.", "Together these used 35 vCPU-minutes."]}}